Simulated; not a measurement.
{"formula": "C6H6KLiO7", "space_group": "P-1", "property": "spin–orbit splittings at the band edges", "method": {"name": "r²SCAN with spin–orbit coupling", "program": "dft", "known_error": "In our tests on 11 semiconductors with no atom heavier than tellurium, r²SCAN's split-off energies were typically 5% under the measured ones (in Carrier and Wei, arXiv:cond-mat/0403409), while its gaps are usually too narrow, and its spin splittings have had only one test against measurement (Sakano et al., arXiv:1205.3005)."}, "notes": ["The bands, and so the gap, were made self-consistent with spin–orbit coupling, with no atom moved.", "The crystal has an inversion, which with time reversal keeps every level twofold, so no band's spins are split.", "Coordinates of k are in the reciprocal axes of the conventional cell.", "The remaining notes are on the crystal's structure and ground state.", "The gap in r²SCAN+rVV10 is typically 20 to 30% too narrow, by our tests."], "values": {"r²SCAN_gap_without_the_coupling_eV": 4.99, "r²SCAN_gap_with_the_coupling_eV": 4.99, "valence_top_at": "near k = (0.33, 0.42, 0.08)", "conduction_bottom_at": "zone-boundary point k = (−0.5, 0.5, 0.5)", "valence_spin_splitting_meV": 0, "valence_spin_splitting_coefficient_α_eV_Å": 0, "conduction_spin_splitting_meV": 0, "conduction_spin_splitting_coefficient_α_eV_Å": 0}, "structure": {"cell": {"a": 6.185, "b": 6.2, "c": 10.762, "alpha": 93.02, "beta": 103.65, "gamma": 98.66}, "sites": [["K", "2i", 0.2119, 0.295, 0.512], ["Li", "2i", 0.2675, 0.7979, 0.3712], ["H", "2i", 0.1387, 0.4776, 0.8074], ["H", "2i", 0.1667, 0.6949, 0.1306], ["H", "2i", 0.1806, 0.8361, 0.9277], ["H", "2i", 0.3324, 0.1531, 0.1303], ["H", "2i", 0.3902, 0.0366, 0.9007], ["H", "2i", 0.5135, 0.6645, 0.9487], ["C", "2i", 0.0686, 0.0526, 0.7903], ["C", "2i", 0.242, 0.9171, 0.8516], ["C", "2i", 0.3173, 0.7473, 0.7693], ["C", "2i", 0.3606, 0.4821, 0.1952], ["C", "2i", 0.359, 0.8417, 0.6462], ["C", "2i", 0.4613, 0.3006, 0.1457], ["O", "2i", 0.0174, 0.9672, 0.3282], ["O", "2i", 0.0259, 0.1897, 0.8695], ["O", "2i", 0.155, 0.5523, 0.7321], ["O", "2i", 0.264, 0.7349, 0.5399], ["O", "2i", 0.27, 0.5951, 0.1031], ["O", "2i", 0.355, 0.5166, 0.3079], ["O", "2i", 0.488, 0.0225, 0.6625]], "relaxed_in": "r²SCAN+rVV10", "starting_structure": "one from the Crystallography Open Database, whose cell is measured, but whose atoms' places may be assumed or poorly refined"}, "ground_state": {"method": "r²SCAN+rVV10", "program": "dft", "energy_above_hull_meV_per_atom": 120, "magnetic_order": "none"}, "notes_on_the_results": {"notes": ["Without the coupling, neither edge is a threefold level that lies clear of the other bands, so no split-off energy is given."]}, "run_times": {"this_property": ["r²SCAN single point, 2 runs (42 atoms): 5 s (24 k-points) and 17 s (108 k-points) on 16 vCPUs (AMD EPYC).", "r²SCAN single point with band energies, 3 runs (42 atoms, 24 k-points): from 11 s (bands at 15 k-points) to 18 s (bands at 109 k-points) on 16 vCPUs (AMD EPYC), summing to 43 s.", "r²SCAN+SOC single point with band energies (42 atoms, 24 k-points, with a search for the band edges over many further k-points): 27 s on 16 vCPUs (AMD EPYC).", "Together these used 25 vCPU-minutes."]}}